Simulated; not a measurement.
{"formula": "Ba2Cu2In", "space_group": "C2/c", "property": "plasma frequency and Fermi velocity", "method": {"name": "r²SCAN", "program": "The DFT code and BoltzTraP2 26.3.1", "known_error": "In our tests on 28 metals, its plasma frequencies missed the measured ones by 13% in the median and were mostly too high, most of all in the magnets Fe and FeSn, at 1.7 and 2.6 times the measured."}, "notes": ["BoltzTraP2 interpolated the bands from 1507 irreducible k-points. The sums over the Fermi surface are at 300 K, without spin–orbit coupling. The plasma frequency is Drude's, unscreened. All electrons are taken to have one mean free path λ, which isn't calculated. Correlations that make electrons heavier are left out."], "values": {"plasma_frequency_eV": 2.56, "rms_fermi_velocity_1e5_m_per_s": 3.24, "resistivity_times_mean_free_path_1e-16_ohm_m2": 26.3, "lowest_plasma_frequency_eV": 2.3, "highest_plasma_frequency_eV": 2.78, "resistivity_times_mean_free_path_along_best_axis_1e-16_ohm_m2": 22.5, "resistivity_times_mean_free_path_along_worst_axis_1e-16_ohm_m2": 31.5}, "structure": {"cell": {"a": 10.688, "b": 6.264, "c": 8.723, "beta": 104.41}, "sites": [["Ba", "8f", 0.1463, 0.1503, 0.1439], ["Cu", "8f", 0.1467, 0.3556, 0.4959], ["In", "4e", 0, 0.6287, 0.25]], "relaxed_in": "r²SCAN", "starting_structure": "a calculated one from the Alexandria database"}, "ground_state": {"method": "r²SCAN", "program": "dft", "energy_above_hull_meV_per_atom": 91, "magnetic_order": "none"}, "notes_on_the_results": {"notes": ["The plasma frequency is 2.78 eV at 6° from a, 2.58 along b and 2.30 at 6° from the normal to the ab plane, with a root mean square of 2.56. On their own k-mesh, these sums have 0.67 states per eV and atom at the Fermi level.", "The resistivity times λ is 22.5 × 10⁻¹⁶ Ω m² at 6° from a, 26.4 along b and 31.5 at 6° from the normal to the ab plane, with a harmonic mean of 26.3."]}, "run_times": {"this_property": ["r²SCAN single point with band energies, 8 runs (10 atoms, 192 k-points): from 10 s (bands at 85 k-points) to 87 s (bands at 753 k-points) on 16 vCPUs (Intel Xeon), summing to 5.0 min.", "BoltzTraP2, band interpolation and Boltzmann transport, 4 runs (10 atoms, 6 bands): from 3 s (205 irreducible k-points) to 10 s (1,507 irreducible k-points) on 4 vCPUs (Intel Xeon), summing to 22 s.", "Together these used 81 vCPU-minutes."]}}